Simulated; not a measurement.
{"formula": "RbPuVCl6", "space_group": "P-31c", "property": "magnetic ordering temperature, exchange couplings and magnons", "method": {"name": "r²SCAN+U (U = 1 eV on Pu and 1 eV on V) fit to collinear orders' energies, with a classical Monte Carlo", "program": "The DFT code and UppASD 6.0.2", "known_error": "On oxides and fluorides with a U it was mostly too low, and came within a quarter of the measured ordering temperature for 7 of 9 in our first test but only 1 of 11 in a second, where it gave 0.1 to 2 times the measured one, and it was far too high for a ferromagnetic iodide."}, "notes": ["The couplings are from the energies of collinear orders, with the relaxed crystal held. 10 runs were made, in cells of up to 36 atoms. The k-meshes have 8 to 32 points. The order's distortion, which is averaged out of the structure, is left out of these runs too. It lowers the calculated order, so the model can understate that order's stability and its ordering temperature.", "The Curie–Weiss temperature is much rougher than an ordering temperature, and can have the wrong sign where couplings compete.", "With a U the couplings and magnons may still be too strong. Classical spins order too low, which can hide that in the temperature.", "The remaining notes are on the crystal's structure and ground state.", "In our tests on five chlorides and bromides, the gap in r²SCAN with a U was up to 1.5 eV too narrow.", "r²SCAN+U can choose the wrong magnetic order, or give one to a crystal that really has none."], "caution": "Some of these results are doubtful; see the notes after them.", "structure": {"cell": {"a": 6.819, "c": 14.535}, "sites": [["Rb", "2b", 0, 0, 0], ["Pu", "2c", "1/3", "2/3", 0.25], ["V", "2d", "2/3", "1/3", 0.25], ["Cl", "12i", 0.0253, 0.377, 0.6488]], "relaxed_in": "r²SCAN+U (U = 1 eV on Pu and 1 eV on V)", "starting_structure": "a calculated one from the Alexandria database"}, "values": {"neel_temperature_K": null}, "ground_state": {"method": "r²SCAN+U", "program": "dft", "energy_above_hull_meV_per_atom": 30, "magnetic_order": "antiferromagnetic"}, "notes_on_the_results": {"notes": ["Because of the f moments of Pu, none of the figures below is given as a value.", "They are fitted to E = −Σ J e·e over pairs of unit vectors, so a positive J favours parallel spins. There are 5 couplings, out to 7.9 Å, which take in those of longer bonds. Of the couplings, 1 is too small to tell from none, and taken as none. The fit misses the energies by 0.01 meV per spin, where those energies span 4.7 meV per spin. The spins are Pu 5.0 and V 3.0 μB, by the orders' net moments. Spin–orbit coupling is left out, and the functional describes the f moments of Pu badly, so what follows may be far from the truth.", "The chief couplings in meV, each with the first atom's number of such neighbours and how their spins lie: Pu–V −1.32 (3 at 3.94 Å, 67% opposed), 0.00 (2 at 7.27 Å, parallel), +1.14 (3 at 7.87 Å, parallel); V–V +0.02 (6 at 6.82 Å, 67% opposed).", "All of one atom's couplings add up to: Pu +4.74, V +4.71 meV. In such a sum each counts as positive where it favours this order. In the model, parallel spins lie 2.6 meV per spin above this order, with the structure held.", "In the model this order is stable against every small turn, so no spiral, canting or other order lies lower.", "In a classical Monte Carlo (UppASD) it orders at 7.6 K, against 18 K in mean field. In one direction its order has next to no stiffness, since its layers or chains are hardly coupled or since couplings cancel, and a lone layer or chain of such spins never quite orders. So the Monte Carlo's figure is only an estimate: the temperature at which the order spreads across the finite sample that was simulated, or across one of its layers. Whether and where the real crystal orders would depend on its anisotropy and on quantum fluctuations, which are left out. The Curie–Weiss temperature is −1.8 K for these classical spins.", "Magnons, by UppASD's linear spin-wave theory without anisotropy: their band is 5.1 meV wide, and long waves travel at 1.4 km/s in the fastest direction and 0.08 in the slowest.", "With the same couplings, quantum spins that all had one S would have mean-field and Curie–Weiss temperatures (S + 1)/S times as large as these classical ones. But the model's moments differ in size, and if the real spins do too, no such factor holds.", "The remaining notes are on the crystal's structure and ground state.", "The ground state's moments on plutonium are the spins alone, without the orbital moments that spin–orbit coupling brings. The real moments on plutonium, and their order, may be quite different, or they may vanish.", "An order of the f orbitals shifts atoms by up to 0.03 Å, which is averaged out in the structure that is given.", "The ground state's band edges weren't searched for again with spin–orbit coupling, so its gap with that may be too wide."]}, "run_times": {"this_property": ["r²SCAN+U single point, 6 runs (36 atoms, 8 k-points, spin-polarised): 51 s to 2.6 min each on 16 vCPUs (Intel Xeon), summing to 9.7 min.", "r²SCAN+U single point, 4 runs (18 atoms, 32 k-points, spin-polarised): 2.7 to 4.4 min each on 4 vCPUs (Intel Xeon), summing to 14 min.", "UppASD, classical Heisenberg Monte Carlo temperature scan with the model's ground state and spin waves (8 spins and 44 couplings per cell, supercells of some thousands of spins): 45 s on 16 vCPUs (AMD EPYC).", "Together these used 3.7 vCPU-hours."]}}